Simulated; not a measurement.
{"formula": "Ag2BiGeTe4", "space_group": "I-42m", "property": "orbital make-up of the electronic states", "method": {"name": "r²SCAN+rVV10, with Löwdin's projections of the states", "program": "our DFT code", "known_error": "In our tests on 61 crystals, our DFT code and VASP agreed within 0.05 eV on a centre and 1 point on a share nine times in ten, but another choice of orbitals often changes a share by 10 to 60% of itself, and typically moves a centre by 0.1 eV, or by 0.3 for an early metal's d and 0.7 for a metal's p."}, "notes": ["Our DFT code projects the states on free atoms' orbitals, made orthogonal by Löwdin's method, and our own script averages over energy, so counts and shares are approximate.", "A shell's centre is the mean energy of the middle 80% of its filled states, over all its element's atoms, and its marks are the means around their 10% and 90% points. Its count includes its share of the bonds, so a formally empty shell has one too.", "Energies are from the Fermi level, and states are counted down to −12 eV, or −17 for Bi 6s, Bi 6p, Ge 4s, Ge 4p, Te 5s and Te 5p. A shell may have gaps between its marks, so its centre is a mean and needn't be a level. Weight in a distant band can pull a mark far out, and the centre too.", "Densities of states are of both spins, and are converged to about 5%, except beside narrow peaks and in dips. Those at the Fermi level are averaged over about 0.1 eV, so beside a steep edge they take in its tail.", "The rest of the states lies in shells that aren't named, such as most elements' outer s, or in no orbital, as between the atoms. Most metals' empty p shells aren't projected on, so their neighbours' counts and shares take in part of that weight.", "These states are calculated without spin–orbit coupling, which would split Bi 6p and Te 5p."], "values": {"filled_shells": {"Ag 4d": {"electrons_per_atom": 9.9, "centre_eV": -4.37, "lower_mark_eV": -5.0, "upper_mark_eV": -2.8}, "Bi 6s": {"electrons_per_atom": 2.0, "centre_eV": -11.24, "lower_mark_eV": -13.0, "upper_mark_eV": -6.0}, "Bi 6p": {"electrons_per_atom": 2.7, "centre_eV": -3.23, "lower_mark_eV": null, "upper_mark_eV": -0.4}, "Ge 4s": {"electrons_per_atom": 1.5, "centre_eV": -9.53, "lower_mark_eV": -13.0, "upper_mark_eV": -4.5}, "Ge 4p": {"electrons_per_atom": 2.4, "centre_eV": null, "lower_mark_eV": null, "upper_mark_eV": -1.8}, "Te 5s": {"electrons_per_atom": 1.8, "centre_eV": -11.64, "lower_mark_eV": -12.9, "upper_mark_eV": -7.0}, "Te 5p": {"electrons_per_atom": 4.4, "centre_eV": -3.1, "lower_mark_eV": -5.7, "upper_mark_eV": -1.0}}, "states_at_the_fermi_level_per_eV_per_atom": 0.3, "mean_states_per_eV_per_atom_in_ranges_from_the_fermi_level": {"−1.5 to 0 eV": 0.47, "−0.3 to 0 eV": 0.25, "0 to 0.3 eV": 0.31, "0 to 1.5 eV": 0.27}, "shares_at_the_fermi_level_percent": {"Bi 6p": 41, "Te 5p": 32, "Ge 4p": 9, "Ge 4s": 6, "Te 5s": 6, "Ag 4d": 2, "Bi 6s": 1, "the rest": 4}, "states_at_the_fermi_level_per_eV_per_atom_of_its_element": {"Ag 4d": 0.018, "Bi 6s": 0.025, "Bi 6p": 0.98, "Ge 4s": 0.14, "Ge 4p": 0.23, "Te 5s": 0.034, "Te 5p": 0.19}}, "structure": {"cell": {"a": 6.857, "c": 11.338}, "sites": [["Ag", "4d", 0, 0.5, 0.25], ["Bi", "2a", 0, 0, 0], ["Ge", "2b", 0, 0, 0.5], ["Te", "8i", 0.2239, 0.2239, 0.3694]], "relaxed_in": "r²SCAN+rVV10", "starting_structure": "a calculated one from the Alexandria database"}, "ground_state": {"method": "r²SCAN+rVV10", "program": "our DFT code", "energy_above_hull_meV_per_atom": 135, "magnetic_order": "none"}, "notes_on_the_results": {"notes": ["Part of Ge 4p lies far down, among the s bands, which pull its lower mark down to −11.7 eV, and can pull its centre too, which comes out at −5.00 eV, so neither is given as a value.", "Part of Bi 6p lies far down, among the s bands, which pull its lower mark down to −7.8 eV, so that isn't given as a value.", "Within 1.5 eV of the Fermi level the density of states, per eV and atom and averaged over about 0.1 eV, is highest (0.98) at the lower end of that range. Within 1.5 eV of the Fermi level it is lowest (0.066) at +0.60 eV."]}, "run_times": {"this_property": ["Our DFT code, r²SCAN+rVV10 single point with density of states (8 atoms, 6×6×6 k-mesh, 12×12×12 k-mesh for the density of states): 42 s on 16 vCPUs (AMD EPYC)."]}}